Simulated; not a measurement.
{"formula": "TbOsGa3", "space_group": "Pm-3m", "property": "Bader charges", "method": {"name": "r²SCAN, with Bader's analysis of the density", "program": "our DFT code", "known_error": "In our tests on ten compounds of lanthanides with 4f in the core, our DFT code's charge on the lanthanide was 0.03 to 0.08 e higher than VASP's, and no other element's differed by more."}, "notes": ["Sites are numbered by element in the order of the structure's list, and are given only where an element's atoms differ by 0.05 e or more.", "A Bader charge is not an oxidation state: in a salt it's usually smaller, and in an alloy it also counts how the atoms share the space.", "Our own script averages the atoms' charges, and gives any maximum of the density on a bond between two like atoms of a non-metal or metalloid to those atoms.", "Electrons between the atoms, as in an electride, count as an atom's unless the density has a maximum there.", "The values leave out spin–orbit coupling.", "The remaining notes are on the crystal's structure and ground state.", "Tb is calculated as trivalent, with its 4f electrons held in the core, so their moment and levels are left out. Its PAW file is pslibrary's, regenerated with an added f projector that was set by agreement with VASP.", "The ground state's values with spin–orbit coupling are our DFT code's without it, plus the changes that VASP finds in r²SCAN, since our DFT code can't add it with our PAW files that hold 4f electrons in the core."], "structure": {"cell": {"a": 6.395}, "sites": [["Tb", "3c", 0, 0.5, 0.5], ["Os", "3d", 0.5, 0, 0], ["Ga", "1b", 0.5, 0.5, 0.5], ["Ga", "8g", 0.2089, 0.2089, 0.2089]], "relaxed_in": "r²SCAN", "starting_structure": "a measured one from the Crystallography Open Database"}, "values": {"mean_charges_e": {"Tb": 1.5, "Os": -1.33, "Ga": -0.06}, "charges_of_unlike_sites_e": {"Ga1": -0.67, "Ga2": 0.02}, "mean_basin_volumes_Å3": {"Tb": 16.0, "Os": 22.1, "Ga": 16.4}}, "ground_state": {"method": "r²SCAN", "program": "our DFT code", "energy_above_hull_meV_per_atom": 8, "magnetic_order_without_4f_moments": "none"}, "run_times": {"this_property": ["Our DFT code, r²SCAN single point with Bader charges (15 atoms, 500 k-points): 37 s on 4 vCPUs (AMD EPYC)."]}}